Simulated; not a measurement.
{"formula": "SrAgAu2Ga", "space_group": "I-4m2", "property": "orbital make-up of the electronic states", "method": {"name": "r²SCAN, with Löwdin's projections of the states", "program": "our DFT code", "known_error": "In our tests on 61 crystals, our DFT code and VASP agreed within 0.05 eV on a centre and 1 point on a share nine times in ten, but another choice of orbitals often changes a share by 10 to 60% of itself, and typically moves a centre by 0.1 eV, or by 0.3 for an early metal's d and 0.7 for a metal's p."}, "notes": ["Our DFT code projects the states on free atoms' orbitals, made orthogonal by Löwdin's method, and our own script averages over energy, so counts and shares are approximate.", "A shell's centre is the mean energy of the middle 80% of its filled states, over all its element's atoms, and its marks are the means around their 10% and 90% points. Its count includes its share of the bonds, so a formally empty shell has one too.", "Energies are from the Fermi level, and states are counted down to −12 eV, or −17 for Ga 4s and Ga 4p. A shell may have gaps between its marks, so its centre is a mean and needn't be a level. Weight in a distant band can pull a mark far out, and the centre too.", "Densities of states are of both spins, and are converged to about 5%, except beside narrow peaks and in dips. Those at the Fermi level are averaged over about 0.1 eV, so beside a steep edge they take in its tail.", "The rest of the states lies in shells that aren't named, such as most elements' outer s, or in no orbital, as between the atoms. Most metals' empty p shells aren't projected on, so their neighbours' counts and shares take in part of that weight.", "The empty d shell of Sr is projected on for the shares, and not for the counts.", "The d shell of Sr is wide enough to take in part of the neighbours' states, so its weight at the Fermi level can be too high.", "These states are calculated without spin–orbit coupling, which would split Au 5d."], "structure": {"cell": {"a": 4.265, "c": 12.292}, "sites": [["Sr", "2a", 0, 0, 0], ["Ag", "2c", 0, 0.5, 0.25], ["Au", "4e", 0, 0, 0.3883], ["Ga", "2d", 0, 0.5, 0.75]], "relaxed_in": "r²SCAN", "starting_structure": "a calculated one from the Alexandria database"}, "values": {"filled_shells": {"Ag 4d": {"electrons_per_atom": 9.8, "centre_eV": -4.78, "lower_mark_eV": -5.9, "upper_mark_eV": -3.2}, "Au 5d": {"electrons_per_atom": 9.7, "centre_eV": -4.71, "lower_mark_eV": -5.9, "upper_mark_eV": -3.2}, "Ga 4s": {"electrons_per_atom": 1.6, "centre_eV": -5.95, "lower_mark_eV": -8.4, "upper_mark_eV": -1.4}, "Ga 4p": {"electrons_per_atom": 2.4, "centre_eV": -3.04, "lower_mark_eV": -6.1, "upper_mark_eV": -0.3}}, "states_at_the_fermi_level_per_eV_per_atom": 0.32, "mean_states_per_eV_per_atom_in_ranges_from_the_fermi_level": {"−1.5 to 0 eV": 0.33, "−0.3 to 0 eV": 0.33, "0 to 0.3 eV": 0.32, "0 to 1.5 eV": 0.43}, "shares_at_the_fermi_level_percent": {"Ga 4p": 38, "Sr 4d": 19, "Au 5d": 9, "Ga 4s": 5, "Ag 4d": 3, "the rest": 26}, "states_at_the_fermi_level_per_eV_per_atom_of_its_element": {"Sr 4d": 0.3, "Ag 4d": 0.042, "Au 5d": 0.073, "Ga 4s": 0.08, "Ga 4p": 0.6}}, "ground_state": {"method": "r²SCAN", "program": "our DFT code", "energy_above_hull_meV_per_atom": 69, "magnetic_order": "none"}, "notes_on_the_results": {"notes": ["Within 1.5 eV of the Fermi level the density of states, per eV and atom and averaged over about 0.1 eV, is highest (0.52) at +0.60 eV. Within 1.5 eV of the Fermi level it is lowest (0.13) at −1.35 eV."]}, "run_times": {"this_property": ["Our DFT code, r²SCAN single point with density of states, 2 runs (5 atoms, 9×9×9 k-mesh, 16×16×16 k-mesh for the density of states): 1.7 min each on 4 vCPUs (Intel Xeon).", "Of these, the runs added for the analysis of the shells (methods run: r²SCAN) used 6.8 vCPU-minutes.", "Of these, the runs added for the analysis of the Fermi level (methods run: r²SCAN) used 6.8 vCPU-minutes.", "A calculation may also rest on runs that weren't added for it."]}}